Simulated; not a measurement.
{"formula": "In2Se3", "space_group": "Imm2", "property": "electric field gradients and quadrupole couplings", "method": {"name": "r²SCAN+rVV10", "program": "dft", "known_error": "In our tests on 74 crystals, 83 quadrupole couplings of various elements lay typically 10% from the measured ones, and within 25% four times in five, though small ones can be far off."}, "notes": ["The gradients are for atoms at rest. Vzz is the tensor's principal value of largest size. A coupling is the size of eQVzz/h, for the isotope's tabulated quadrupole moment Q (Stone, IAEA, INDC(NDS)-0833, 2021). A site's number counts its element's sites in the structure's order.", "Spin–orbit coupling is left out, which can move the gradients at and beside In. In our tests it moved some heavy elements' by next to nothing, and Bi's in Bi₂Se₃ by over half."], "caution": "The crystal's structure or ground state is in some doubt; see the notes after the results.", "structure": {"cell": {"a": 4.084, "b": 12.31, "c": 5.777}, "sites": [["In", "4d", 0, 0.1584, 0], ["Se", "2a", 0, 0, 0.2767], ["Se", "4d", 0, 0.3473, 0.2102]], "relaxed_in": "r²SCAN+rVV10", "starting_structure": "a guess, made by putting other elements into another crystal's structure, and relaxing or resizing it with learned potentials"}, "values": {"sites": {"In": {"Vzz_1e21_V_per_m2": -8.58, "asymmetry": 0.05, "Vzz_axis": "towards a neighbouring Se", "isotope": "115In", "quadrupole_coupling_size_MHz": 160, "highest_NQR_line_MHz": 26.7}, "Se1": {"Vzz_1e21_V_per_m2": -36.3, "asymmetry": 0.28}, "Se2": {"Vzz_1e21_V_per_m2": -13.5, "asymmetry": 0.17}}}, "ground_state": {"method": "r²SCAN+rVV10", "program": "dft", "energy_above_hull_meV_per_atom": 14, "magnetic_order": "none"}, "notes_on_the_results": {"notes": ["Among the atoms of In, Vzz lies along 2 different directions.", "By Löwdin's projections, In's p orbital along the axis of Vzz holds 0.55 electrons, and the two across it 0.51 each on average. These counts move charge from anions to cations, so they compare only between sites with like neighbours, and to about 0.03 electron. In our tests an imbalance of under 0.2 electron followed the gradient poorly.", "The remaining notes are on the crystal's structure and ground state.", "The crystal lies 14 meV per atom above another structure of this formula, one built by analogy with a form of In₂S₃, in space group I4_1/amd.", "Another structure of this formula, a measured one (COD 2106380) in space group P6_1, lies 10 meV per atom below the crystal.", "At its size, the gap in r²SCAN+rVV10 is typically 20 to 40% too narrow, by our tests, and can be under half the real one."]}, "run_times": {"this_property": ["r²SCAN+rVV10 single point with electric field gradients (5 atoms, 243 k-points): 15 s on 4 vCPUs (AMD EPYC).", "r²SCAN+rVV10 single point (5 atoms, 243 k-points): 18 s on 4 vCPUs (AMD EPYC).", "Together these used 2.2 vCPU-minutes."]}}